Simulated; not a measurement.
{"formula": "HgS", "space_group": "P4_2/mnm", "property": "optical response and colour of a metal", "method": {"name": "r²SCAN+rVV10", "program": "dft", "known_error": "In our tests on 21 metals, its reflectance near 633 nm missed the measured one by 4 percentage points in the median, but by 19 to 28 in copper, TiN and AuAl₂, and in an earlier test by 38 in VN."}, "notes": ["The spectrum is that of independent particles, without local fields or spin–orbit coupling. The free electrons' damping isn't calculated, but taken as 0.1 eV. The transitions between bands are smeared by 0.1 eV, and their lifetimes, which would smooth peaks and dips, are left out.", "A reflectance is a flat surface's at normal incidence, and the colour is that of its mirror reflection in daylight. They and ε are means over polarisations. The film is free-standing and has that mean ε, and the sunlight is AM1.5G. The sphere is far smaller than the wavelength, and a value for a range is a mean over photon energy."], "caution": "Some of these results are doubtful; see the notes after them.", "values": {"unscreened_plasma_energy_of_free_electrons_eV": null, "polarisation_of_plasmon_and_onset": "none, as they are those of the mean ε", "lowest_plasmon_eV": null, "interband_onset_eV": null, "reflectance_percent": {"450 nm": 27, "550 nm": 25, "633 nm": 24, "650 nm": 24}, "permittivity_at_633_nm": {"ε1": 7.7, "ε2": 2.8}, "interband_ε2": {"0.5 eV": 3.0, "0.75 eV": 2.9, "1 eV": 2.8, "1.25 eV": 2.7, "1.5 eV": 2.7, "2 eV": 2.8, "3 eV": 5.0, "5 eV": 6.8}, "colour_CIELAB": {"L*": 57, "a*": 0, "b*": -3, "C*": 3}, "sunlight_absorbed_by_an_opaque_piece_percent": 75, "daylight_through_a_10_nm_film_percent": 66, "width_of_hyperbolic_range_eV": 0.0, "absorption_of_a_small_sphere_in_water_um2_per_um3": {"400 to 700 nm": 7.0, "700 to 1350 nm": 2.9}, "mean_interband_ε2_from_800_to_2500_nm": 2.8}, "structure": {"cell": {"a": 7.131, "c": 4.223}, "sites": [["Hg", "4f", 0.1873, 0.1873, 0], ["S", "4g", 0.1803, 0.8197, 0]], "relaxed_in": "r²SCAN+rVV10", "starting_structure": "a calculated one from the Alexandria database"}, "ground_state": {"method": "r²SCAN+rVV10", "program": "dft", "energy_above_hull_meV_per_atom": 83, "magnetic_order": "none"}, "notes_on_the_results": {"notes": ["In this method it is a semimetal, whose few free carriers depend on how the Fermi level is smeared. Their plasma energy comes out about 0.2 eV (0.1 across c and 0.2 along c), which is too rough to count as a value, and the plasmon gets none either.", "Up to 8 eV, the mean ε₂ of the transitions between bands has local peaks of 8.0 at 4.0 eV, 6.9 at 5.0 eV and 8.7 at 7.3 eV. It is already over 1 at 0.3 eV, the lowest energy that is looked at, so no onset is given.", "At 633 nm, depending on the polarisation, it reflects 23% across c and 26% along c, a contrast of 3 points.", "Between 0.5 and 5 eV, a small sphere of it in water absorbs with its most prominent peak at 4.28 eV, where its cross-section for each volume is 37 μm² per μm³ and ε is 2.1 + 6.0i for the polarisation that absorbs most. The sphere's plasmon needs ε₁ near −3.5 and a small ε₂.", "From 5.03 eV to 5.23 eV, ε₁ is negative for one polarisation and positive for another. But to count as hyperbolic it has to be larger in size than ε₂ in both, and no such range is 0.05 eV wide. Within that stretch it comes nearest at 5.12 eV, where ε is 3.2 + 4.6i across c and −0.53 + 6.6i along c.", "The remaining notes are on the crystal's structure and ground state.", "The crystal lies 83 meV per atom above another structure of this formula, a measured one (COD 9012082) in space group P3_221.", "The ground state's bands, in r²SCAN+rVV10, touch or overlap only slightly, and that functional can close a real gap."]}, "run_times": {"this_property": ["r²SCAN+rVV10 single point with independent-particle optics (8 atoms, 252 k-points, 63-point k-mesh for the optics, 112 bands, k·p interpolation between the k-points): 40 s on 4 vCPUs (AMD EPYC)."]}}